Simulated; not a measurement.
{"formula": "Cu2Fe3V(PO4)6", "space_group": "P1", "property": "band gap", "method": {"name": "HSE06, without phonons or spin–orbit coupling", "program": "dft", "known_error": "In our tests on 44 magnetic insulators of 3d metals, HSE06 missed the measured gap, mostly an edge of absorption, by 0.7 eV on average, and was usually too wide."}, "notes": ["The least direct gap is taken within one spin.", "Coordinates of k are in the reciprocal axes of the conventional cell.", "The remaining notes are on the crystal's structure and ground state.", "r²SCAN binds monovalent Cu in oxides too weakly against divalent Cu and the metal, by about 0.1 eV for each Cu atom in our test against measurement. So it makes Cu₂O unstable against CuO and Cu, though the real one is stable.", "r²SCAN+U can choose the wrong magnetic order, or give one to a crystal that really has none."], "caution": "The crystal's structure or ground state is in some doubt; see the notes after the results.", "structure": {"cell": {"a": 8.277, "b": 8.281, "c": 8.544, "alpha": 117.94, "beta": 92.34, "gamma": 118.22}, "sites": [["Cu", "1a", 0, 0, 0], ["Cu", "1a", 0.4955, 0.0005, 0.497], ["Fe", "1a", 0.3627, 0.2908, 0.6463], ["Fe", "1a", 0.639, 0.7083, 0.3466], ["Fe", "1a", 0.8576, 0.2905, 0.1474], ["V", "1a", 0.1398, 0.7034, 0.8441], ["P", "1a", 0.0553, 0.7857, 0.5305], ["P", "1a", 0.2475, 0.4792, 0.0332], ["P", "1a", 0.4513, 0.2001, 0.2422], ["P", "1a", 0.5469, 0.792, 0.7457], ["P", "1a", 0.758, 0.5242, 0.9657], ["P", "1a", 0.9448, 0.2074, 0.4646], ["O", "1a", 0.0226, 0.5688, 0.3864], ["O", "1a", 0.0823, 0.8229, 0.73], ["O", "1a", 0.0849, 0.299, 0.0507], ["O", "1a", 0.1046, 0.1897, 0.5259], ["O", "1a", 0.17, 0.5876, 0.967], ["O", "1a", 0.2495, 0.0162, 0.0771], ["O", "1a", 0.2536, 0.9685, 0.551], ["O", "1a", 0.3192, 0.3714, 0.886], ["O", "1a", 0.3749, 0.7965, 0.8177], ["O", "1a", 0.4008, 0.6729, 0.2246], ["O", "1a", 0.4428, 0.1671, 0.4063], ["O", "1a", 0.4824, 0.4183, 0.2986], ["O", "1a", 0.5073, 0.5684, 0.6726], ["O", "1a", 0.542, 0.8328, 0.5887], ["O", "1a", 0.6, 0.3382, 0.7741], ["O", "1a", 0.606, 0.1722, 0.1705], ["O", "1a", 0.7027, 0.6572, 0.1178], ["O", "1a", 0.7413, 0.9664, 0.9101], ["O", "1a", 0.745, 0.0422, 0.4563], ["O", "1a", 0.842, 0.4274, 0.0259], ["O", "1a", 0.8867, 0.8043, 0.4934], ["O", "1a", 0.9188, 0.6963, 0.9298], ["O", "1a", 0.9365, 0.1773, 0.2748], ["O", "1a", 0.9938, 0.4417, 0.6242]], "relaxed_in": "r²SCAN+U (U = 2.5 eV on Fe and 1 eV on V)", "starting_structure": "a calculated one from the Materials Project"}, "values": {"band_gap_eV": 2.4, "gap_type": "indirect, but nearly direct", "valence_top_at": "zone-boundary point k = (0.5, 0, −0.5)", "conduction_bottom_at": "zone-boundary point k = (0.5, −0.5, 0)", "least_direct_gap_eV": 2.41, "least_direct_gap_at": "zone-boundary point k = (0.5, 0, −0.5)", "sizes_of_the_largest_moments_within_atomic_spheres_μB": {"Fe": 4.04, "Cu": 0.81}}, "ground_state": {"method": "r²SCAN+U", "program": "dft", "energy_above_hull_meV_per_atom": 50, "band_gap_eV": 0.68, "magnetic_order": "ferrimagnetic"}, "notes_on_the_results": {"notes": ["Both edges belong to the majority spin.", "The remaining notes are on the crystal's structure and ground state.", "The crystal's relaxation began in space group R3 with 36 atoms in the primitive cell, and didn't keep that symmetry."]}, "run_times": {"this_property": ["HSE06 single point with band energies (36 atoms, 3×3×3 k-mesh, bands at 8 k-points, spin-polarised): 2.2 min on 32 vCPUs (AMD EPYC)."]}}